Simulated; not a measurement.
{"step": "cyclo[CH(O)CH2CH2CHCHCH2CH2CH]* → cyclo[C(O)CH2CH2CHCHCH2CH2CH]* + H*", "face": "Pt(111)", "about": "Part of a network of reactions for the thermal atomic layer deposition of Pt on itself. The slab was cut from the crystal at rev-vdW-DF2's lattice (a = 3.954 Å), and is 6.8 Å thick, with its lowest 50% of atoms held. In rev-vdW-DF2's tests of this slab with Cl, CO and an adatom, a finer k-mesh than the energies' moved an energy of adsorption by up to 0.02 eV (1.5%), a wider cell (where the site was the same) by 0.03 eV (1.7%), and more held layers by 0.04 eV (2.7%), where the percentages are of those energies' mean size.", "method": "Plane-wave PAW DFT in our DFT code. rev-vdW-DF2 made the structures and vibrations, from starts that learned potentials proposed, and r²SCAN+rVV10, optB88-vdW and RPBE are single points on those structures. optB88-vdW is close kin to rev-vdW-DF2, so their agreement shows little, and RPBE has no dispersion, so it binds large fragments too weakly. A star marks what is adsorbed. Each fragment is alone in its cell on a clean face, where a film that grows is crowded and rough. Energies are electronic, with no zero-point energy unless they say so. The slab is Pt76, with its lowest 38 atoms held, in a cell of 1.29 nm² by 25 Å, with a dipole correction. Its k-mesh is 2×2 shifted for structures and 3×3 shifted for energies, which are extrapolated from a Gaussian smearing of 0.2 eV. Each energy had a search for lower electronic states. rev-vdW-DF2's also tested for a magnet, and the other methods have spin only where it found one. Wavenumbers are with the slab held still, so by the reduced mass the stretch of a bond to one of its atoms is too low, by up to about half where that atom is much the lighter. Reactants and products are each at their lowest found, and apart, from runs that aren't among those timed here. Atoms count as bonded within 1.22 times the sum of their covalent radii plus 0.1 Å, and hollows of different stacking aren't told apart.", "search": "The learned potential PET-MAD began 18 scans and 40 guesses with the bonds half made, and refined the lowest, which it also tried at 24 other places. Another learned potential climbed from 32 copies of the lowest tops. A second search began from a low pose of cyclo[CH(O)CH2CH2CHCHCH2CH2CH]* that DFT had relaxed, and DFT also tried pulling that apart. DFT tried 4 of the lowest paths, and a lower one may exist. Moves between sites and conformers are taken to be faster than the step. One calculator jumped between all these structures, which is the likely cause of any warning on its trajectory's energy.", "known_errors": ["Against 15 barriers of small molecules on Ru, Rh, Ir and NiAl, derived from measurements (three are those of functionals that match molecular beams, one of them RPBE), the mean absolute error was 0.41 eV (46% of the mean size) in rev-vdW-DF2, 0.50 (55%) in r²SCAN+rVV10, 0.35 (39%) in optB88-vdW and 0.16 (18%) in RPBE. On average rev-vdW-DF2 put the 7 from the gas 0.56 eV (77%) too low, the 5 splittings on the surface 0.29 eV (31%) too low and the 3 recombinations 0.28 eV (22%) too high. In rev-vdW-DF2, 29 differences between them of over 0.2 eV (0.87 on average) were 58% off, and 86% had the right sign. So rev-vdW-DF2 missed our pass mark (0.2 eV and 25%, with differences under 50% off and 85% right in sign). RPBE met it. Trends between faces are barely tested. No measured case had a halogen, a precursor or a large ligand, or was on Mo or a silicide.", "A random 162 steps were searched again on PET-MAD alone, about three times as hard and from another seed. In rev-vdW-DF2 its top was over 0.1 eV lower (about 14% of a typical barrier) in 24, and that much higher in 11. Only 10 of the lower ones were converged saddles that lead to the products, and those were at most 0.5 eV lower.", "As a test of the program alone, VASP made r²SCAN+rVV10 single points on the same structures for 1099 steps of smaller fragments without spin. Its barriers differed from our DFT code's by a mean 0.004 eV (0.6% of their mean size), and by at most 0.03."], "outcome": "On the lowest proposed path DFT found no saddle, and its start relaxed straight to the products. The top is no stationary point: DFT relaxed it with its reacting coordinates held where PET-MAD's path was highest, and with springs on any other bond within the adsorbate that was about to part.", "top_above_the_reactants_eV": {"r²SCAN+rVV10": 0.25, "optB88-vdW": 0.29, "RPBE": 0.24}, "reaction_energy_eV": {"rev-vdW-DF2": -0.88, "r²SCAN+rVV10": -1.0, "optB88-vdW": -0.83, "RPBE": -0.94, "range": "0.17 eV, 19% of their mean size (0.17 eV without RPBE)", "signs": "agree"}, "rates": {"about": "By transition-state theory, at kT/h over the highest in free energy of the top and the two sides, with no tunnelling, diffusion or count of equivalent paths. Where two fragments meet, a constant is per site, and is to be multiplied by both coverages. The adsorbate's atoms vibrate harmonically on a rigid slab, with imaginary modes and those under 50 cm⁻¹ raised to that, which understates the entropy of what is loosely bound.", "°C": [200, 300, 400], "forward": {"rev-vdW-DF2_zero_point_change_to_the_top_eV": -0.1, "rev-vdW-DF2_prefactor_over_the_top_at_300_°C_per_s": "1.7e+13", "log10_rate_constant_per_s": {"rev-vdW-DF2": [11.3, 11.7, 12.0], "r²SCAN+rVV10": [11.5, 11.9, 12.2], "optB88-vdW": [11.1, 11.5, 11.9], "RPBE": [11.7, 12.0, 12.3], "range": [0.6, 0.5, 0.4], "range_without_RPBE": [0.4, 0.4, 0.3]}}, "backward": {"rev-vdW-DF2_zero_point_change_to_the_top_eV": 0.0, "rev-vdW-DF2_prefactor_over_the_top_at_300_°C_per_s": "6.4e+12", "log10_rate_constant_per_s": {"rev-vdW-DF2": [0.5, 2.7, 4.2], "r²SCAN+rVV10": [-0.6, 1.7, 3.4], "optB88-vdW": [0.7, 2.8, 4.4], "RPBE": [0.2, 2.4, 4.0], "range": [1.3, 1.1, 1.0], "range_without_RPBE": [1.3, 1.1, 1.0]}}}, "in_rev-vdW-DF2": {"apart": {"cyclo[CH(O)CH2CH2CHCHCH2CH2CH]*": "O to 1 Pt; C to 1 Pt (×3)", "H*": "H to 3 Pt", "cyclo[C(O)CH2CH2CHCHCH2CH2CH]*": "O to 1 Pt; C to 1 Pt (×3)"}, "along_the_path": {"top": {"eV_against_the_top_on_the_structures_mesh": 0.0, "parting_C2–H3_Å": 1.44, "bonded": "O to 1 Pt; H to 1 Pt; C to 1 Pt (×3)"}, "after": {"eV_against_the_top_on_the_structures_mesh": -0.79, "parting_C2–H3_Å": 2.75, "bonded": "O to 1 Pt; C to 1 Pt (×4); H to 3 Pt"}}, "at_the_top": {"bonds_to_the_slab_Å": {"O1–Pt(s)": [2.13], "H3–Pt(s)": [1.6], "C4–Pt(s)": [2.1], "C12–Pt(s)": [2.12], "C14–Pt(s)": [2.17]}, "own_bonds_Å": {"O1–C2": 1.3, "C2–C4": 1.5, "C4–C6": 1.52, "C6–C9": 1.54, "C9–C12": 1.53, "C12–C14": 1.5, "C14–C16": 1.55, "C2–C19": 1.54, "C16–C19": 1.56}, "bader_charge_e": -0.05, "bader_charges_e": {"O1": -1.0, "C2": 0.69, "C4": -0.05, "C6": 0.04, "C9": 0.04, "C12": -0.04, "C14": -0.06, "C16": 0.03, "C19": 0.03}, "work_function_eV": {"clean": 5.95, "with_it": 4.7}, "d_band_centre_of_the_bonded_atoms_when_clean_eV": -2.18, "wavenumbers_cm-1": "173i 109 118 127 172 204 213 241 296 301 326 376 383 453 497 525 575 622 632 668 715 781 804 806 821 896 943 953 970 973 1006 1030 1095 1126 1151 1158 1199 1214 1220 1251 1256 1285 1295 1307 1333 1340 1342 1403 1403 1406 1433 1943 2876 2881 2894 2896 2914 2916 2918 2929 2956 2967 3005", "structure_Å": "O1 0.00 0.00 2.13; C2 0.40 1.21 2.40; H3 1.44 1.47 1.45; C4 -0.59 2.32 2.18; H5 -1.57 1.86 2.40; C6 -0.47 3.60 2.99; H7 -1.20 4.31 2.56; H8 -0.87 3.38 4.00; C9 0.87 4.35 3.19; H10 1.30 4.06 4.17; H11 0.61 5.41 3.29; C12 2.02 4.29 2.18; H13 2.53 5.26 2.22; C14 3.09 3.24 2.29; H15 4.03 3.70 2.63; C16 2.89 1.92 3.08; H17 3.44 2.05 4.03; H18 3.44 1.12 2.55; C19 1.50 1.35 3.48; H20 1.06 1.94 4.31; H21 1.67 0.33 3.86; Pt(s) -0.58 -0.23 0.09; Pt(s) 1.69 1.49 -0.13; Pt(s) -0.87 2.62 0.12; Pt(s) 1.38 4.32 0.16; Pt(s) 3.86 3.11 0.26"}}, "notes": ["Another path has a saddle in rev-vdW-DF2, at +0.80 eV from this top."], "run_times": ["a search for a fragment's poses with the learned potential PET-MAD (97 atoms): 681 s on 16 vCPUs (AMD EPYC).", "a search for a step's saddles with the learned potential PET-MAD, 2 runs (97 atoms): 1,525 to 2,279 s each on 16 vCPUs (Intel Xeon).", "rev-vdW-DF2 search for a saddle and its ends in our DFT code, with the learned potential PET-MAD choosing the steps, 4 runs (97 atoms): 678 to 3,445 s each on 16 vCPUs (AMD EPYC, Intel Xeon).", "rev-vdW-DF2 relaxation of a slab in our DFT code (76 atoms): 85 s on 16 vCPUs (Intel Xeon).", "rev-vdW-DF2 single point on a slab in our DFT code, with a search for lower electronic states, 3 runs (76 to 97 atoms): 26 to 1,822 s each on 16 vCPUs (AMD EPYC, Intel Xeon).", "r²SCAN+rVV10 single point on a slab in our DFT code, with a search for lower electronic states, 2 runs (76 to 97 atoms): 201 to 843 s each on 16 vCPUs (AMD EPYC, Intel Xeon).", "optB88-vdW single point on a slab in our DFT code, with a search for lower electronic states, 2 runs (76 to 97 atoms): 92 to 106 s each on 16 vCPUs (AMD EPYC, Intel Xeon).", "RPBE single point on a slab in our DFT code, with a search for lower electronic states, 2 runs (76 to 97 atoms): 83 to 88 s each on 16 vCPUs (AMD EPYC, Intel Xeon).", "searches for saddles and their ends with a learned potential, and not DFT (97 atoms): 23 s on one shared H100.", "rev-vdW-DF2 force constants of an adsorbate by finite differences in our DFT code, 4 runs (97 atoms): 686 to 2,317 s each on 16 vCPUs (AMD EPYC, Intel Xeon)."]}